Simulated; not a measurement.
{"material": "Al0.67Sc0.33N with Y on 16.7% of the cation sites, as a (0001) film at -2% biaxial strain", "series": ["Wurtzites with 8 Y on cation sites, in a cell of 48 formula units, as a film at -2% strain: the host changes", "Al0.67Sc0.33N with 8 X on cation sites, in a cell of 48 formula units, as a film at -2% strain: the element X changes", "Al0.67Sc0.33N with n Y on cation sites, in a cell of 48 formula units, as a film at -2% strain: the number n changes", "Al0.67Sc0.33N with 8 Y on cation sites, in a cell of 48 formula units, as a film: the strain changes"], "method": "Plane-wave PAW DFT in our DFT code, with static nuclei, in a neutral periodic cell of 48 formula units, Al24Sc16Y8N48. Structures were searched with the learned potential PET-MAD, which also proposed the steps, and relaxed on r²SCAN+rVV10's forces at the k-point (¼, ¼, ¼). Values in r²SCAN, PBEsol and LDA are each relaxed again in that functional, on its own lattice, and HSE06's are single points on the r²SCAN+rVV10 structures. Energies, gaps and charges are taken on four k-points that include Γ, after a search for lower electronic states, which also tries spin in the main method, and in the others if the gap is narrow. A gap is between the last filled and the first empty level there, a defect's included. The smooth cutoff is centred at 570 eV, or 510 eV in HSE06. The film is a bulk cell with no surfaces, whose plane is held at this strain from the same composition's stress-free wurtzite phase (positive is tensile). Its height is free. The cations are in one fixed quasi-random arrangement. Coordinations are Hoppe's effective ones, with their weighted bond lengths. The layered structure is the wurtzite's own cell, relaxed with each column's mean buckling held at zero, so it needn't be a minimum. Two cells' levels are lined up by the mean electrostatic potential at their N atoms. There is no vibrational, surface or interface energy.", "known_errors": ["The checks against measurements give mean differences, for r²SCAN+rVV10 unless another method is named. Our marks were set beforehand. A value's is in brackets, and changes between compositions or stresses have to be within 50% of their size, with 80% going the right way.", "The lattice constant a, against AlScN and GaScN films: 0.8% off on 13 values (mark 1%); the changes are 31% off; 9 of 9 go the right way. This met our marks.", "The ratio c/a, against AlScN, AlBN, GaScN and ZnMgO films: 0.9% off on 20 values (mark 1.5%); the changes are 33% off; 12 of 12 go the right way. This met our marks.", "The HSE06 gap, against AlScN, AlBN, AlYN and ZnMgO films: 12% off on 13 values (mark 10%); the changes are 39% off; 7 of 8 go the right way. This missed our marks.", "The dopant's share past which rock salt is lower than wurtzite, against where it first appears in films: 33% off on 4 values (mark 25%). This missed our marks. It's 49% against 35 to 40% in AlScN, 37% against 58% in ZnMgO, and 19% against 30% in AlCrN.", "Other dopants weren't checked, nor the effects of vacancies or strain.", "VASP's r²SCAN+rVV10 differs by 1% on 7 energies (of 339 meV per formula unit on average).", "In undoped crystals, on 33 energies (of 350 meV per formula unit on average), the differences from the RPA are 3% for r²SCAN+rVV10, 5% for r²SCAN, 9% for PBEsol, 6% for LDA and 4% for HSE06.", "A doped cell's stress-free phases are searched twice, the second time harder. So a lower form may remain.", "Another quasi-random arrangement of the dopants changed 36 energies between phases by 5% on average, and 27 meV per formula unit at most."], "doubts": ["Some of these results are doubtful; see the notes after them."], "energy_over_the_wurtzite_phase_meV_per_formula_unit": {"layered hexagonal (held flat)": {"r²SCAN+rVV10": 276.3, "r²SCAN": 294.7, "HSE06": 280.2, "methods_agree_on_the_sign": "yes among these, but there is no value in PBEsol and LDA"}}, "lowest_of_these": {"r²SCAN+rVV10": "wurtzite", "r²SCAN": "wurtzite", "PBEsol": "wurtzite", "LDA": "wurtzite", "HSE06": "wurtzite"}, "changes": {"from": "Al0.67Sc0.33N with Y on 16.7% of the cation sites, as a (0001) film at 0% biaxial strain", "the layered hexagonal (held flat) phase's energy over the wurtzite phase's, in meV per formula unit": {"r²SCAN+rVV10": 101.4, "r²SCAN": 106.9, "HSE06": 107.9, "methods_agree_on_the_sign": "yes among these, but there is no value in PBEsol and LDA"}, "the wurtzite phase's gap, in eV": {"r²SCAN+rVV10": 0.11, "r²SCAN": 0.09, "PBEsol": 0.18, "LDA": 0.25, "HSE06": 0.11, "methods_agree_on_the_sign": "yes"}, "the wurtzite phase's last filled and first empty levels, in eV": {"HSE06": [-0.04, 0.07]}}, "phases": {"wurtzite": {"search": "PET-MAD relaxed 17 starts, of which 17 kept this phase, and r²SCAN+rVV10 refined 1.", "r²SCAN+rVV10": {"a_A": 3.336, "c_A": 5.156, "c_over_a": 1.545, "mean_u": 0.3948, "least_and_most_buckling_of_a_column_A": [0.32, 0.72], "volume_per_cation_site_A3": 24.84, "by_element": {"Al": {"coordination": 4.0, "bond_A": 1.909, "bader_charge_e": 2.49}, "Sc": {"coordination": 4.0, "bond_A": 2.085, "bader_charge_e": 1.87}, "Y": {"coordination": 4.0, "bond_A": 2.213, "bader_charge_e": 1.96}, "N": {"coordination": 3.6, "bond_A": 1.979, "bader_charge_e": -2.19}}, "mean_stress_in_the_plane_GPa": -4.4}, "r²SCAN": {"a_A": 3.336, "c_A": 5.18}, "PBEsol": {"a_A": 3.344, "c_A": 5.119}, "LDA": {"a_A": 3.324, "c_A": 5.054}, "gap_eV": {"r²SCAN+rVV10": 3.23, "r²SCAN": 3.26, "PBEsol": 2.82, "LDA": 2.78, "HSE06": 4.08}}, "layered hexagonal (held flat)": {"r²SCAN+rVV10": {"a_A": 3.336, "c_A": 4.66, "c_over_a": 1.397, "mean_u": 0.5, "least_and_most_buckling_of_a_column_A": [0.0, 0.0], "volume_per_cation_site_A3": 22.46, "by_element": {"Al": {"coordination": 3.4, "bond_A": 1.866, "bader_charge_e": 2.5}, "Sc": {"coordination": 4.3, "bond_A": 2.079, "bader_charge_e": 1.85}, "Y": {"coordination": 4.5, "bond_A": 2.215, "bader_charge_e": 1.93}, "N": {"coordination": 3.5, "bond_A": 1.96, "bader_charge_e": -2.19}}, "mean_stress_in_the_plane_GPa": -22.9}, "r²SCAN": {"a_A": 3.336, "c_A": 4.726}, "gap_eV": {"r²SCAN+rVV10": 1.37, "r²SCAN": 1.47, "HSE06": 2.03}, "last_filled_and_first_empty_levels'_shifts_from_the_wurtzite_phase_eV": {"HSE06": [1.11, -0.94]}}}, "r²SCAN+rVV10_structure_of_the_wurtzite_phase": {"cell_A": [[10.008, 0.0, 0.0], [0.0, 11.556, 0.0], [0.0, 0.0, 10.311]], "fractional_positions": {"Al": "0.0007 0.0090 0.0040; 0.1645 0.2381 0.0145; 0.9914 0.1550 0.2476; 0.9940 0.0069 0.4998; 0.9970 0.1530 0.7540; 0.1606 0.9295 0.2533; 0.0062 0.5062 0.5096; 0.0015 0.6771 0.7636; 0.1590 0.9241 0.7538; 0.3444 0.1628 0.2561; 0.5064 0.4063 0.2650; 0.5144 0.2502 0.4956; 0.3411 0.4958 0.0194; 0.4956 0.7536 0.0078; 0.5039 0.9214 0.2524; 0.4939 0.7517 0.4990; 0.4904 0.9159 0.7555; 0.8395 0.2392 0.0012; 0.6677 0.1687 0.2454; 0.8324 0.2416 0.4999; 0.6716 0.1565 0.7569; 0.8314 0.9316 0.2503; 0.6648 0.4947 0.5028; 0.8424 0.9258 0.7621", "Sc": "0.1701 0.4088 0.2308; 0.9988 0.4911 0.9994; 0.1691 0.7605 0.9837; 0.1651 0.7603 0.5128; 0.3248 0.9979 0.0090; 0.4936 0.2492 0.9981; 0.3362 0.9928 0.4845; 0.3311 0.1569 0.7432; 0.4979 0.4063 0.7294; 0.3358 0.6801 0.2374; 0.3363 0.5084 0.4781; 0.3359 0.6699 0.7540; 0.6629 0.0010 0.9881; 0.8326 0.3987 0.2659; 0.8319 0.7651 0.0006; 0.6559 0.6679 0.2498", "Y": "0.1627 0.2448 0.4811; 0.1768 0.4146 0.7648; 0.0038 0.6724 0.2414; 0.6655 0.0154 0.5048; 0.8419 0.3994 0.7269; 0.6634 0.4909 0.9998; 0.8313 0.7567 0.4995; 0.6619 0.6762 0.7474", "N": "0.9985 0.0008 0.1885; 0.1669 0.2251 0.2067; 0.9751 0.1584 0.4299; 0.1548 0.4298 0.4383; 0.9999 0.9988 0.6891; 0.1492 0.2352 0.6969; 0.0026 0.1665 0.9446; 0.1818 0.4045 0.9923; 0.9903 0.4878 0.1943; 0.1751 0.7798 0.1838; 0.0098 0.6592 0.4543; 0.1476 0.9300 0.4371; 0.0095 0.5246 0.6985; 0.1591 0.7612 0.7240; 0.9972 0.6663 0.9532; 0.1506 0.9342 0.9356; 0.3358 0.0025 0.2171; 0.5003 0.2491 0.2008; 0.3636 0.1666 0.4408; 0.5117 0.4079 0.4515; 0.3276 0.9861 0.6941; 0.5183 0.2285 0.6821; 0.3200 0.1664 0.9469; 0.4745 0.4146 0.9313; 0.3558 0.4955 0.2073; 0.5006 0.7705 0.1875; 0.3348 0.6847 0.4415; 0.5057 0.9015 0.4330; 0.3403 0.5077 0.6769; 0.4862 0.7697 0.6805; 0.3445 0.6554 0.9651; 0.4856 0.9039 0.9384; 0.6620 0.0074 0.2024; 0.8344 0.2300 0.1839; 0.6733 0.1944 0.4249; 0.8413 0.4139 0.4779; 0.6635 0.9914 0.7291; 0.8322 0.2083 0.6806; 0.6751 0.1747 0.9386; 0.8428 0.3923 0.9435; 0.6616 0.4864 0.2155; 0.8194 0.7719 0.2084; 0.6441 0.6542 0.4590; 0.8452 0.9338 0.4322; 0.6625 0.4953 0.6891; 0.8525 0.7681 0.7198; 0.6558 0.6796 0.9653; 0.8471 0.9357 0.9442"}}, "notes_on_the_results": {"doubts": ["In PBEsol, the layered phase distorted past our own limit of 0.40 Å rms. It ended 0.40 Å rms from that lattice's sites.", "In LDA, the layered phase distorted past our own limit of 0.40 Å rms. It ended 0.43 Å rms from that lattice's sites."]}, "run_times": ["one phase's search with PET-MAD, and its r²SCAN+rVV10 relaxations in our DFT code, 2 runs (96 atoms): 206 to 239 s each on 8 vCPUs (AMD EPYC).", "one phase's r²SCAN+rVV10 relaxations in our DFT code as a clamped film, with starts and steps from PET-MAD (96 atoms): 292 s on 8 vCPUs (Intel Xeon).", "one route's r²SCAN+rVV10 relaxations and elastic bands in our DFT code, with starts and steps from PET-MAD (96 atoms): 1,632 s on 8 vCPUs (AMD EPYC 9755).", "r²SCAN+rVV10 single points in our DFT code, with a search for lower electronic states and Bader charges (96 atoms): 742 s on 8 vCPUs (AMD EPYC 9755).", "the phases, bands and saddle relaxed again in r²SCAN, in our DFT code, with steps from PET-MAD (96 atoms): 1,023 s on 8 vCPUs (AMD EPYC 9755).", "r²SCAN single points in our DFT code, with a search for lower electronic states (96 atoms): 325 s on 8 vCPUs (AMD EPYC 9755).", "the phases, bands and saddle relaxed again in PBEsol, in our DFT code, with steps from PET-MAD (96 atoms): 711 s on 8 vCPUs (AMD EPYC 9755).", "PBEsol single points in our DFT code, with a search for lower electronic states (96 atoms): 46 s on 8 vCPUs (AMD EPYC 9755).", "the phases, bands and saddle relaxed again in LDA, in our DFT code, with steps from PET-MAD (96 atoms): 578 s on 8 vCPUs (AMD EPYC 9755).", "LDA single points in our DFT code, with a search for lower electronic states (96 atoms): 40 s on 8 vCPUs (AMD EPYC 9755).", "HSE06 single points in our DFT code, with a search for lower electronic states (96 atoms): 59 s on one H100."]}